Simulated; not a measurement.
{"formula": "UPtAl", "space_group": "P-62m", "property": "electric field gradients and quadrupole couplings", "method": {"name": "r²SCAN", "program": "dft", "known_error": "These runs use the DFT code's usual PAW data, as the ground state did."}, "notes": ["The gradients are for atoms at rest. Vzz is the tensor's principal value of largest size. A coupling is the size of eQVzz/h, for the isotope's tabulated quadrupole moment Q (Stone, IAEA, INDC(NDS)-0833, 2021). A site's number counts its element's sites in the structure's order.", "Spin–orbit coupling is left out, which can move the gradients at and beside U and Pt. In our tests it moved some heavy elements' by next to nothing, and Bi's in Bi₂Se₃ by over half.", "The remaining notes are on the crystal's structure and ground state.", "A partly filled 5f shell has several states in r²SCAN, and a calculation can end in one that is up to 0.1 eV per atom above the lowest, with another gap and another ranking of the magnetic orders. In our tests, r²SCAN's volumes for metals with moments on uranium ran from 4% too small to 7% too large.", "DFT can miss strong correlation in the 5f bands of uranium, so the real states at the Fermi level may be quite different.", "r²SCAN can give a metal moments that are too large, or that the real one lacks, and can choose the wrong order."], "caution": "Some of these results are doubtful; see the notes after them.", "structure": {"cell": {"a": 7.077, "c": 4.129}, "sites": [["U", "3f", 0.4297, 0, 0], ["Pt", "1a", 0, 0, 0], ["Pt", "2d", "1/3", "2/3", 0.5], ["Al", "3g", 0.7676, 0, 0.5]], "relaxed_in": "r²SCAN", "starting_structure": "a calculated one from the Materials Project"}, "values": {"sites": {"U": {"Vzz_1e21_V_per_m2": null}, "Pt1": {"Vzz_1e21_V_per_m2": -6.3, "asymmetry": 0.84, "Vzz_axis": "along c"}, "Pt2": {"Vzz_1e21_V_per_m2": 34.0, "asymmetry": 0.03, "Vzz_axis": "along c"}, "Al": {"Vzz_1e21_V_per_m2": -1.12, "asymmetry": 0.28, "isotope": "27Al", "quadrupole_coupling_size_MHz": 3.96, "highest_NQR_line_MHz": 1.17}}}, "ground_state": {"method": "r²SCAN", "program": "dft", "energy_above_hull_meV_per_atom": 0, "magnetic_order": "antiferromagnetic", "kind_of_order_is_decided_in_this_method": false}, "notes_on_the_results": {"notes": ["In 10²¹ V/m², Vzz comes out as −24.3 (asymmetry 0.21) at U. That isn't given as a value, since the f shell may be partly filled, and this calculation can't be relied on for which of its orbitals are filled.", "By Löwdin's projections in the DFT code, Pt1's d orbitals hold 8.88 electrons, and dxy + dx²−y² − (dxz + dyz)/2 − dz² is +0.02, with z along the axis of Vzz; Pt2's d orbitals hold 8.74 electrons, and dxy + dx²−y² − (dxz + dyz)/2 − dz² is +0.06, with z along the axis of Vzz. These counts move charge from anions to cations, so they compare only between sites with like neighbours, and to about 0.03 electron. A positive imbalance makes Vzz more positive, but uneven p orbitals, which aren't counted, often outweigh it.", "The gradient at Pt1 and Pt2 is what is left of large parts that cancel.", "At Al, a coarser mesh of k-points may change the gradient by up to a quarter, or by 0.04 × 10²¹ V/m² where it is small.", "We haven't compared a gradient at Pt1 and Pt2 with measurement, so the known error doesn't cover it.", "The gradients are those of the magnetic state, whose order, uneven filling of the orbitals or slight distortion can give a site a gradient or an asymmetry that the structure's symmetry forbids. Where it makes a site's atoms differ, the largest is given. Vzz runs from −1.12 to −1.02 at Al. An NQR line leaves out the hyperfine field of that order, which would split it.", "Where the asymmetry is near 1, Vzz's sign and axis say little.", "The remaining notes are on the crystal's structure and ground state.", "The ground state's moments on uranium are the spins alone, without the orbital moments that spin–orbit coupling brings. The real moments on uranium, and their order, may be quite different, and in many such metals they vanish.", "In its magnetic order, a distortion strains the crystal by up to 0.4% and shifts atoms by up to 0.03 Å, which is averaged out in the structure that is given."]}, "run_times": {"this_property": ["r²SCAN single point with electric field gradients (18 atoms, 576 k-points, spin-polarised): 4.6 min on 16 vCPUs (Intel Xeon).", "r²SCAN single point with electric field gradients on a coarser k-mesh as a check (18 atoms, 256 k-points, spin-polarised): 2.8 min on 16 vCPUs (Intel Xeon).", "r²SCAN single point (18 atoms, 288 k-points, spin-polarised): 3.2 min on 16 vCPUs (AMD EPYC).", "Together these used 2.8 vCPU-hours."]}}